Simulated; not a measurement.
{"formula": "LaPtSi", "space_group": "P2_13", "property": "plasma frequency and Fermi velocity", "method": {"name": "r²SCAN", "program": "The DFT code and BoltzTraP2 26.3.1", "known_error": "In our tests on 28 metals, its plasma frequencies missed the measured ones by 13% in the median and were mostly too high, most of all in the magnets Fe and FeSn, at 1.7 and 2.6 times the measured."}, "notes": ["BoltzTraP2 interpolated the bands from 60 irreducible k-points. The sums over the Fermi surface are at 300 K, without spin–orbit coupling. The plasma frequency is Drude's, unscreened. All electrons are taken to have one mean free path λ, which isn't calculated. Correlations that make electrons heavier are left out."], "values": {"plasma_frequency_eV": 1.64, "rms_fermi_velocity_1e5_m_per_s": 2.24, "resistivity_times_mean_free_path_1e-16_ohm_m2": 45.0}, "structure": {"cell": {"a": 6.456}, "sites": [["La", "4a", 0.1073, 0.1073, 0.1073], ["Pt", "4a", 0.4166, 0.4166, 0.4166], ["Si", "4a", 0.8265, 0.8265, 0.8265]], "relaxed_in": "r²SCAN", "starting_structure": "a calculated one from the Alexandria database"}, "ground_state": {"method": "r²SCAN", "program": "dft", "energy_above_hull_meV_per_atom": 0, "magnetic_order": "none"}, "notes_on_the_results": {"notes": ["On their own k-mesh, these sums have 0.46 states per eV and atom at the Fermi level."]}, "run_times": {"this_property": ["r²SCAN single point with band energies (12 atoms, 250 k-points, bands at 22 k-points): 17 s on 4 vCPUs (AMD EPYC).", "r²SCAN single point with band energies, 2 runs (12 atoms, 250 k-points): 13 s (bands at 60 k-points) and 39 s (bands at 320 k-points) on 16 vCPUs (AMD EPYC).", "BoltzTraP2, band interpolation and Boltzmann transport, 2 runs (12 atoms): 3 s (8 bands, 22 irreducible k-points) and 3 s (10 bands, 60 irreducible k-points) on 4 vCPUs (AMD EPYC).", "Together these used 15 vCPU-minutes."]}}